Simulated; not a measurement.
{"formula": "V2SiO4", "space_group": "Pnma", "property": "vacancy", "of": {"defect": "O vacancy", "site": ["O", "4c", 0.05, 0.25, 0.7066], "charge": 0}, "method": {"name": "r²SCAN+U (U = 1 eV on V) supercell, relaxed in a fixed cell", "program": "dft", "known_error": ""}, "notes": ["It is in an antiferromagnetic supercell of 112 atoms that repeats every 11.5 Å.", "With a U, the energy of elemental O has a shift that is fitted to measured formation enthalpies.", "In the compound the chemical potential of O is at most its element's, and wherever it is lower, the vacancy costs less by as much.", "Only the neutral defect was calculated, though in a crystal with a gap a charged one may cost less.", "An element's sites are numbered in the order in which the structure lists them.", "The remaining notes are on the crystal's structure and ground state.", "A non-collinear magnetic order, of which none was calculated, may be lower.", "In our tests on oxides, the gap in r²SCAN with a U missed measured ones by 0.5 eV on average, and was about as often too wide as too narrow.", "r²SCAN+U can choose the wrong magnetic order, or give one to a crystal that really has none."], "caution": "Some of these results are doubtful; see the notes after them.", "values": {"formation_energy_with_its_atom_put_in_its_element_eV": 5.92, "element_as": "O₂'s fitted energy", "change_of_net_moment_muB": 0.0}, "structure": {"cell": {"a": 10.484, "b": 6.076, "c": 4.862}, "sites": [["V", "4a", 0, 0, 0], ["V", "4c", 0.2274, 0.25, 0.494], ["Si", "4c", 0.4053, 0.25, 0.9281], ["O", "4c", 0.05, 0.25, 0.7066], ["O", "4c", 0.405, 0.25, 0.2605], ["O", "8d", 0.1614, 0.5362, 0.2786]], "relaxed_in": "r²SCAN+U (U = 1 eV on V)", "starting_structure": "a calculated one from the Alexandria database"}, "ground_state": {"method": "r²SCAN+U", "program": "dft", "energy_above_hull_meV_per_atom": 27, "magnetic_order": "antiferromagnetic", "kind_of_order_is_decided_in_this_method": false}, "notes_on_the_results": {"notes": ["Of the sites that DFT relaxed, the cheapest is O1.", "Relaxing moves the nearest atom, Si, by 0.16 Å inwards.", "The crystal's gap in r²SCAN+U is 2.14 eV, and the vacancy leaves no level deep in it, and no free electrons or holes. Its empty levels lie down to about 0.1 eV under the conduction band, and its filled levels lie in the valence band or near it, so any electrons that it frees lie that low, which doesn't rule out a deep donor.", "Taken as a simple anion's, the vacancy frees two electrons. A U can hold them on single atoms, so relaxations were started with them on chosen atoms, and with none chosen. In the lowest, no single atom with a U takes up much of them. Every start ended in that state. Other placements may be lower.", "A learned potential (PET-OMat) gave DFT its first guesses, and found no other low minimum by pushing the atoms around this vacancy. Also relaxed: O2, 0.05 eV higher (its largest move is Si's 0.19 Å); O3, 0.05 eV higher (its largest move is Si's 0.16 Å); another O3, 0.06 eV higher (its largest move is Si's 0.17 Å).", "The remaining notes are on the crystal's structure and ground state.", "The crystal lies 27 meV per atom above another structure of this formula, one from the Materials Project in space group Fd-3m.", "The magnetic order is undecided, since the lowest states are too close to rank with confidence.", "In its magnetic order, a distortion shifts atoms by up to 0.04 Å, which is averaged out in the structure that is given."]}, "run_times": {"this_property": ["The learned potential PET-OMat, relaxations of a supercell with a vacancy (111 atoms, 4 defect positions): 2.0 min on 16 vCPUs (AMD EPYC).", "r²SCAN+U relaxation in a fixed cell, 13 runs (4 k-points, spin-polarised): from 57 s (111 atoms, 4 steps) to 2.6 min (111 atoms, 6 steps) on 16 vCPUs (AMD EPYC), summing to 18 min.", "r²SCAN+U single point (28 atoms, 16 k-points, spin-polarised): 37 s on 4 vCPUs (Intel Xeon).", "r²SCAN+U single point, 5 runs (spin-polarised): from 15 s (28 atoms, 64 k-points) to 2.8 min (111 atoms, 16 k-points) on 16 vCPUs (AMD EPYC), summing to 10 min.", "Together these used 8.1 vCPU-hours.", "Its runs, timed or not, include those on the perfect crystal, but not any shared ones behind its element's energy."]}}